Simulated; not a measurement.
{"material": "amorphous As₃₇Se₄₆Te₁₇", "nominal_atomic_percent": {"As": 37.0, "Se": 46.0, "Te": 17.0}, "how_its_cells_were_made": "A learned potential (a NEP) cooled 6 melts of about 100 atoms (starting temperature 1200 K) at 0.7 K/ps, under 0.3 GPa, and another, PET-MAD, annealed them. VASP, in r²SCAN+rVV10 without spin, then relaxed each glass's atoms and volume at 0 K. The melts were cooled under a load, which was chosen to bring six trial glasses near their measured densities. So fast a quench leaves more disorder than a real glass has, and the composition may really crystallise or unmix.", "cell": "Number 6 of 6. One cell's values scatter about the glass's.", "atoms_in_the_cell": {"As": 38, "Se": 47, "Te": 17}, "structure": {"method": "A learned potential's quench, last relaxed in r²SCAN+rVV10 by our DFT code.", "cubic_cell_side_angstrom": 14.494, "positions_angstrom": {"As": [[8.84, 1.19, 14.16], [11.47, 0.55, 8.63], [2.13, 12.35, 0.25], [9.04, 11.25, 8.22], [0.72, 4.74, 5.65], [4.06, 3.22, 11.04], [0.71, 3.57, 14.21], [1.99, 10.26, 10.07], [13.32, 6.75, 4.33], [14.46, 2.38, 8.25], [5.82, 4.81, 14.29], [12.08, 3.39, 3.81], [0.18, 10.08, 4.03], [12.94, 1.17, 0.81], [2.68, 9.23, 13.45], [9.91, 14.0, 7.0], [9.4, 13.43, 3.67], [4.0, 10.33, 11.58], [1.18, 7.25, 3.53], [7.92, 10.06, 12.36], [2.77, 13.23, 3.21], [12.55, 5.49, 8.36], [1.89, 11.85, 6.79], [7.48, 3.04, 11.66], [3.52, 6.75, 10.11], [7.09, 8.56, 2.78], [9.82, 6.48, 3.49], [1.56, 1.44, 13.3], [12.82, 7.81, 0.93], [6.19, 12.72, 13.74], [5.92, 3.81, 7.96], [11.29, 9.03, 12.34], [9.39, 4.61, 9.0], [9.81, 11.05, 0.85], [13.09, 12.25, 11.22], [12.79, 3.05, 13.67], [13.28, 13.44, 8.05], [6.47, 12.46, 10.06]], "Se": [[12.5, 8.98, 3.76], [7.34, 0.68, 12.3], [2.05, 1.92, 10.99], [6.42, 6.17, 8.3], [12.28, 2.36, 7.21], [0.17, 13.61, 10.06], [7.86, 7.27, 4.68], [5.18, 8.46, 10.68], [12.89, 1.81, 11.6], [8.74, 1.53, 6.57], [7.08, 4.5, 1.86], [11.04, 2.06, 2.12], [7.79, 5.87, 10.25], [11.36, 13.71, 5.06], [8.88, 12.85, 10.06], [12.04, 11.64, 9.09], [9.24, 8.99, 9.18], [3.95, 3.97, 1.01], [12.66, 5.38, 2.45], [3.84, 13.24, 13.19], [3.09, 11.35, 4.75], [1.37, 2.52, 6.27], [3.63, 3.68, 8.72], [0.96, 10.92, 13.12], [13.09, 7.85, 8.43], [9.06, 5.69, 1.35], [10.65, 13.15, 1.59], [9.18, 3.44, 13.39], [8.86, 2.41, 9.84], [6.61, 11.32, 7.96], [9.22, 8.23, 13.29], [0.33, 2.35, 1.78], [3.22, 10.19, 7.97], [0.14, 4.61, 9.22], [5.44, 7.24, 14.33], [0.69, 7.59, 1.13], [3.31, 10.44, 1.05], [1.48, 7.97, 10.62], [13.81, 11.96, 2.74], [14.29, 10.69, 6.3], [1.82, 4.89, 3.54], [6.59, 13.26, 1.53], [3.29, 5.33, 12.06], [5.55, 0.14, 9.49], [11.28, 5.18, 10.37], [9.38, 11.88, 13.09], [6.27, 10.29, 14.14]], "Te": [[9.81, 4.24, 4.84], [9.08, 11.0, 4.61], [4.58, 0.1, 7.13], [12.79, 6.97, 12.93], [4.75, 7.44, 2.31], [12.27, 10.41, 14.48], [6.53, 0.87, 5.19], [3.71, 0.97, 4.11], [10.82, 8.27, 7.33], [0.36, 13.92, 3.95], [6.39, 10.58, 4.3], [5.35, 4.11, 5.41], [4.58, 6.83, 5.68], [2.07, 6.73, 6.84], [11.59, 14.23, 12.3], [3.96, 1.56, 14.4], [6.96, 1.4, 1.61]]}}, "density": {"method": "The volume that VASP's r²SCAN+rVV10 gave after the learned potential's quench.", "known_error": "It was about 4% under the measured density in 32 chalcogenide glasses and films.", "g_per_cm3": 4.76}, "thermal_conductivity": {"method": "Calculated by the harmonic theory of Allen and Feldman, in r²SCAN+rVV10 without spin, by our plane-wave PAW DFT code. That relaxed the cell's atoms again at its volume, to 0.003 eV/Å, and found its force constants by perturbation theory, at 300 eV and Γ. They were interpolated to 4×4×4 wavevectors, with the long-ranged forces of the Born charges. A mode's diffusivity sums its couplings to the others by the heat flux, and we gave that sum's delta function a Gaussian's standard deviation of 0.35 meV, which is four spacings of the lower half of the modes. The modes have Bose–Einstein statistics, and the structure is frozen at every temperature. Anharmonicity, the long free paths of sound waves, any electrons' heat and a film's interfaces are left out.", "known_error": "It usually reads low, and it failed its check on changes. For about 35 chalcogenide glasses and films at room temperature, it gave a median of about 0.75 of the measured value, and 0.6 to 1.15 for eight in ten. Most bulk selenides read about 0.7, as did Ge₂Sb₂Te₅, the best-measured film, while one laboratory's films and two Te-rich glasses mostly read high. It followed the changes among bulk Ge–Ga–Se glasses, but among like tellurides it did worse than assuming none. Other temperatures are unchecked, and many such glasses soften or crystallise below 600 K.", "cautions": ["Some of these results are doubtful; see the notes after them."], "at_300_k_w_per_m_k": 0.144, "along_x_y_and_z_at_300_k_w_per_m_k": [0.143, 0.144, 0.144], "by_temperature_w_per_m_k": {"100 K": 0.132, "150 K": 0.139, "200 K": 0.142, "250 K": 0.143, "300 K": 0.144, "400 K": 0.145, "500 K": 0.145, "600 K": 0.145}, "notes_on_the_results": {"cautions": ["In this cell, some interpolated modes away from Γ are imaginary, and are left out."]}}, "dielectric_response": {"method": "Perturbation theory in r²SCAN+rVV10 by our DFT code, on one shifted k-point, with the ions' part from the harmonic modes at Γ. One soft mode can dominate that part in a cell.", "known_error": "These weren't checked against measurements, and defect levels in a quenched cell's gap can inflate them. In 99 chalcogenide cells the electronic constant was a median 6% above that of a method in VASP, and the static one 9%.", "electronic_dielectric_constant": 10.5, "static_dielectric_constant": 15.8, "mean_born_charges_e": {"As": 1.49, "Se": -1.24, "Te": 0.1}}, "run_times": ["r²SCAN+rVV10 relaxation, perturbation theory with a field and Allen–Feldman sums in our DFT code (102 atoms): 1,337 s on 16 vCPUs (AMD EPYC)."]}